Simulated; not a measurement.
{"formula": "Ca10Bi3Sb3", "space_group": "P-62m", "property": "band gap", "method": {"name": "HSE06, without phonons or spin–orbit coupling", "program": "dft", "known_error": "In our tests HSE06 closed several narrow gaps, of up to 0.3 eV, and an optical one of 0.75 eV. A zero can also be false where the real crystal has a lower symmetry."}, "caution": "The crystal's structure or ground state is in some doubt; see the notes after the results.", "structure": {"cell": {"a": 9.084, "c": 6.997}, "sites": [["Ca", "3f", 0.2505, 0, 0], ["Ca", "3g", 0.7488, 0, 0.5], ["Ca", "4h", "1/3", "2/3", 0.2528], ["Bi", "3f", 0.6104, 0, 0], ["Sb", "3g", 0.3887, 0, 0.5]], "relaxed_in": "r²SCAN+rVV10", "starting_structure": "a calculated one from the Alexandria database"}, "values": {"band_gap_eV": 0.0}, "ground_state": {"method": "r²SCAN+rVV10", "program": "dft", "energy_above_hull_meV_per_atom": 12, "band_gap_eV": 0.0, "band_gap_with_spin_orbit_eV": 0.0, "magnetic_order": "ferromagnetic", "kind_of_order_is_decided_in_this_method": false}, "notes_on_the_results": {"notes": ["The valence and conduction bands overlap, by at least 0.32 eV.", "It isn't counted as a half-metal in HSE06: the majority spin has a gap of 0.11 eV, but the Fermi level lies at or beyond its lower edge.", "The remaining notes are on the crystal's structure and ground state.", "The magnetic order is undecided, since a rougher run with opposed spins, which are slight within the atomic spheres, ended near or below parallel spins and wasn't followed up. DFT often gives a metal weak moments that the real one lacks, so this one's may not be real.", "The ground state's bands, in r²SCAN+rVV10, touch or overlap only slightly, and that functional can close a real gap."]}, "run_times": {"this_property": ["HSE06 single point with band energies (16 atoms, 36 k-points, bands at 4 k-points, spin-polarised): 2.3 min on 16 vCPUs (AMD EPYC)."]}}